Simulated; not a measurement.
{"formula": "Sc2S3", "space_group": "C2/m", "property": "point defect", "of": {"defect": "interstitial S"}, "method": {"name": "DD-RSH-CAM supercell at one k-point, with the atoms held where r²SCAN left them after a search in PBEsol, and corrected for its size", "program": "VASP 6.6.1, with our DFT code for the band gap and the permittivities, and pydefect 0.10.1 for the correction"}, "notes": ["Charges from +2 to −2 were calculated, in a supercell of 50 atoms whose images lie 10.4 Å apart. There, at one mean-value k-point, away from Γ, VASP relaxed 19 defect structures with PBEsol, and then, with r²SCAN, the best at each charge that the defect held. A relaxation stops, often at its first step in the second functional, once it is predicted to gain under 4 meV more in the first or 8 meV in the second, and that gain is counted. One that runs out of steps may have up to 50 meV left. The size correction (after Kumagai and Oba) uses a static permittivity of 20 to 22 by axis.", "Only its likeliest places were calculated, so a lower one may have been missed. Only the nearest neighbours are listed, so longer bonds may be left out.", "The remaining notes are on the crystal's structure and ground state.", "The gap in r²SCAN is typically 20 to 30% too narrow, by our tests."], "caution": "Some of these results are doubtful; see the notes after them.", "values": {"host_band_gap_eV": 2.29, "stable_charges": [2, 0], "further_charges_may_be_stable": true, "transition_levels": [{"charges": "+2/0", "above_valence_band_eV": 0.44, "below_conduction_band_eV": 1.85}]}, "structure": {"cell": {"a": 6.404, "b": 11.076, "c": 6.37, "beta": 109.55}, "sites": [["Sc", "2a", 0, 0, 0], ["Sc", "2d", 0, 0.5, 0.5], ["Sc", "4g", 0, 0.3328, 0], ["S", "4i", 0.2622, 0, 0.7556], ["S", "8j", 0.2487, 0.338, 0.7595]], "relaxed_in": "r²SCAN", "starting_structure": "a calculated one from the Materials Project"}, "ground_state": {"method": "r²SCAN", "program": "our DFT code", "energy_above_hull_meV_per_atom": 0, "magnetic_order": "none"}, "notes_on_the_results": {"notes": ["VASP then ran DD-RSH-CAM on three of the defect's structures and on the perfect cell, with the atoms held. Those are the states that were stable in r²SCAN or might become so, and the hybrid hasn't tested any other charge. The valence-band top is the perfect cell's highest level, moved by r²SCAN's step from its k-point to the true top, and the gap of 2.3 eV is DD-RSH-CAM's by our DFT code. DD-RSH-CAM's share of exact exchange falls from 100% at short range to 14% at long range, which is the inverse of the crystal's electronic permittivity, and is half way between at 0.4 Å.", "As the Fermi level rises through the gap, the defect's charge goes from +2 to 0. (+2/0) lies 0.44 eV above the valence-band top and 1.85 eV below the conduction-band bottom. It takes more than one electron at once, but there the charge +1 lies 0.00 eV higher, so near that a negative U isn't shown. No negative state was found to be stable in the gap.", "Counting from the valence-band top, the study from r²SCAN's energies, in HSE06's gap of 1.9 eV, has (+2/+1) at 0.17 eV; (+1/0) at 0.28 eV. That puts (+2/+1) 1.75 eV and (+1/0) 1.63 eV below HSE06's conduction-band bottom.", "At a charge of 0, it has 1 S at 2.11 Å and 1 Sc at 2.53 Å, and one S atom has moved 1.2 Å away from it. At a charge of +2, it has 2 S at 2.08 to 2.12 Å.", "Another form of this crystal is 4 meV per atom lower, so this one may be unstable to a distortion that this supercell can't hold."], "on_the_method": {"known_error": "This sort of defect wasn't checked systematically, but donors' levels deeper than 0.1 eV were 0.4 eV from measured ones on average, and anion vacancies' 0.2 eV."}}, "run_times": {"this_property": ["Our DFT code, r²SCAN DFPT permittivity and Born charges with their ground state (10 atoms, 80 k-points, further k-points of its own for the field's response): 30 s on 16 vCPUs (AMD EPYC).", "Our DFT code, RPA@r²SCAN dielectric matrix at one q-point with its ground state (10 atoms, 3 k-points, 888 empty bands, 150 eV screening cutoff): 13 s on 16 vCPUs (AMD EPYC).", "Our DFT code, DD-RSH-CAM single point (10 atoms, 80 k-points): 81 s on 16 vCPUs (AMD EPYC).", "Our DFT code, DD-RSH-CAM's screened stand-in single point with band energies (10 atoms, 80 k-points, bands at 2 k-points): 1.9 min on 16 vCPUs (AMD EPYC).", "Our DFT code, r²SCAN single point (10 atoms, 36 k-points): 8 s on 4 vCPUs (AMD EPYC).", "Our DFT code, HSE06 single point with band energies (10 atoms, 80 k-points, bands at 2 k-points): 86 s on 16 vCPUs (AMD EPYC).", "Our DFT code, r²SCAN single point with band energies (10 atoms, 100 k-points, bands at 4 k-points): 8 s on 4 vCPUs (AMD EPYC).", "Our DFT code, r²SCAN DFPT Γ-point phonons, permittivity and Born charges with their ground state (10 atoms, 80 k-points, further k-points of its own for the field's response): 44 s on 16 vCPUs (AMD EPYC).", "pydefect, finite-size charge corrections, 18 runs: 2 to 3 s each on 4 vCPUs (AMD EPYC), summing to 37 s.", "Its runs, timed or not, include those on the perfect crystal, and the semilocal search for the defect's structures."]}}